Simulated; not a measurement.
{"formula": "EuBiW2O9", "space_group": "Pnma", "property": "a calculation that gave no result", "of": "relaxed structure and ground state", "method": {"name": "vdW-DF-cx", "program": "VASP 6.6.1", "in_general": "The crystal is relaxed with density functional theory in VASP, a plane-wave PAW code, using vdW-DF-cx, a nonlocal van der Waals functional, with spin. DFT starts from a learned potential's guess (PET-MAD or PET-OMat) where that lies near the starting structure, and from the starting structure too where the guess goes far. A few collinear magnetic orders are tried wherever a moment survives, and the relaxation keeps the starting symmetry unless such an order lowers it. All this is at 0 K, for perfectly ordered crystals, without zero-point energy, spin–orbit coupling or a Hubbard U. VASP gives the energies, forces and stresses, and our own optimiser moves the atoms and the cell, with the stress corrected for the finite cutoff."}, "notes": ["Its times may leave out other runs that it had begun."], "structure": {"relaxed_in": null, "starting_structure": "a measured one from the Crystallography Open Database", "before_relaxation": {"space_group": "Pnma", "cell": {"a": 32.295, "b": 5.652, "c": 3.985}, "sites": [["Eu", "4c", 0.1667, 0.25, 0.2364], ["Bi", "4c", 0.0276, 0.25, 0.794], ["W", "4c", 0.294, 0.25, 0.3002], ["W", "4c", 0.422, 0.25, 0.7976], ["O", "4c", 0.2414, 0.25, 0.226], ["O", "4c", 0.2984, 0.25, 0.742], ["O", "4c", 0.4269, 0.25, 0.243], ["O", "8d", 0.0281, 0.5237, 0.2357], ["O", "8d", 0.1114, 0.5047, 0.2329], ["O", "8d", 0.1788, 0.0254, 0.7294]]}}, "notes_on_the_results": {"notes": ["It was stopped before it finished."]}, "run_times": {"this_calculation": ["The learned potential PET-OMat, first guess at the structure, which DFT may not use (52 atoms): 15 s on 4 vCPUs (AMD EPYC).", "VASP, vdW-DF-cx single point, 2 runs (52 atoms, 18 k-points, spin-polarised, light settings): 2.8 to 4.6 h each on 32 vCPUs (AMD EPYC).", "The learned potential PET-OMat, finite-difference Hessian to precondition DFT's relaxation, 3 runs (52 atoms): 13 to 28 s each on 4 vCPUs, summing to 57 s.", "VASP, vdW-DF-cx relaxation, unfinished, 2 runs (52 atoms, 36 k-points, spin-polarised): 5.0 h each on 32 vCPUs (AMD EPYC).", "VASP, vdW-DF-cx relaxation (52 atoms, 20 k-points, spin-polarised, 6 steps): 2.3 h on 32 vCPUs (Intel Xeon).", "Together these used 629 vCPU-hours."]}}